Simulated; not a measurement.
{"formula": "Zr3CoIr2Al3", "space_group": "P-62m", "property": "magnetic ground state among collinear orders", "method": {"name": "r²SCAN", "program": "dft", "known_error": "On metals of V to Ni other than oxides and halides in our tests, it told rightly whether a magnet has a net moment or is an antiferromagnet in 82 of 96, made strong magnets' net moments 14% too large on average, and gave moments to 13 of 22 that have no magnetic order. Its competing phases and elements may have used any of our builds. Put on one zero, their energies agreed within 0.13 meV per atom in nine of ten, but about one magnetic run in fifty ended in another state."}, "notes": ["The moments are spins alone, and a site's is that within a sphere whose radius is about 0.4 of its atom's shortest bond.", "The values with spin–orbit coupling rest on a further run, with no atom moved and the spins started along c. All the others leave it out.", "r²SCAN puts the magnetic metals Cr, Fe and Co too low in energy beside many of their compounds, so one that has been made can seem unstable, most of all where that element is among its competing phases.", "Plain r²SCAN's moments in the antiferromagnetic metals that we tested were about right where the measured ones are large, but 1 to 2 μB too high where those are about 2 μB or less. Plain r²SCAN also gives moments, small or large, to many metals that have no magnetic order."], "caution": "Some of these results are doubtful; see the notes after them.", "structure": {"cell": {"a": 7.078, "c": 3.477}, "sites": [["Zr", "3f", 0.403, 0, 0], ["Co", "1a", 0, 0, 0], ["Ir", "2d", "1/3", "2/3", 0.5], ["Al", "3g", 0.7545, 0, 0.5]], "relaxed_in": "r²SCAN", "starting_structure": "a calculated one from the Open Quantum Materials Database"}, "values": {"magnetic_order": "antiferromagnetic", "kind_of_order_is_decided_in_this_method": true, "net_moment_μB_per_formula_unit": 0.0, "site_moments_μB": {"Zr": [0.03, -0.03], "Co": [0.58, -0.58]}, "with_spin_orbit": {"sizes_of_spin_moments_μB": {"Co": 0.57}}, "without_it_on_the_same_k_points": {"sizes_of_spin_moments_μB": {"Co": 0.59}}, "list_of_orders": [{"order": "the ground state's order (spins opposed in all of the Co–Co pairs at 3.48 Å and 2/3 at 7.08 Å)", "energy_meV_per_magnetic_atom": -16.9}, {"order": "spins opposed in all of the Co–Co pairs at 3.48 Å and none at 7.08 Å", "energy_meV_per_magnetic_atom": -16.2}, {"order": "parallel spins (1.0 μB on Co)", "energy_meV_per_magnetic_atom": 0}, {"order": "spins opposed in none of the Co–Co pairs at 3.48 Å and 2/3 at 7.08 Å (1.0 μB on Co)", "energy_meV_per_magnetic_atom": 0.9}]}, "ground_state": {"method": "r²SCAN", "program": "dft", "energy_above_hull_meV_per_atom": 55}, "notes_on_the_results": {"notes": ["By their coarse meshes of k-points, the list's energies can be several meV off.", "Spins are opposed in all of the Co–Co pairs at 3.48 Å. The spins form alternating (101) layers, 3.0 Å apart.", "This is the lowest state found from 11 collinear starts. The list's distances and energies, per Co, are from rougher runs with fewer k-points, on one structure close to the final one. With the two compared states relaxed and with the full k-points, this state lies 11.6 meV per Co below the state without moments."]}}